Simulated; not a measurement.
{"formula": "Na3InV2O8", "space_group": "C2/m", "property": "spin–orbit splittings at the band edges", "method": {"name": "r²SCAN with spin–orbit coupling", "program": "dft", "known_error": "In our tests on 11 semiconductors with no atom heavier than tellurium, r²SCAN's split-off energies were typically 5% under the measured ones (in Carrier and Wei, arXiv:cond-mat/0403409), while its gaps are usually too narrow, and its spin splittings have had only one test against measurement (Sakano et al., arXiv:1205.3005)."}, "notes": ["The bands, and so the gap, were made self-consistent with spin–orbit coupling, with no atom moved.", "The crystal has an inversion, which with time reversal keeps every level twofold, so no band's spins are split.", "Coordinates of k are in the reciprocal axes of the conventional cell.", "The remaining notes are on the crystal's structure and ground state.", "In a chromate or an alkali metal's vanadate, the gap in r²SCAN can be too wide, as four were by 15 to 23% in our tests."], "values": {"r²SCAN_gap_without_the_coupling_eV": 3.72, "r²SCAN_gap_with_the_coupling_eV": 3.72, "valence_top_at": "zone-boundary point k = (1, 0, 0)", "conduction_bottom_at": "near k = (0, 0.61, 0)", "valence_spin_splitting_meV": 0, "valence_spin_splitting_coefficient_α_eV_Å": 0, "conduction_spin_splitting_meV": 0, "conduction_spin_splitting_coefficient_α_eV_Å": 0}, "structure": {"cell": {"a": 9.058, "b": 5.784, "c": 7.067, "beta": 90.81}, "sites": [["Na", "2a", 0, 0, 0], ["Na", "4i", 0.3149, 0, 0.7691], ["In", "2c", 0, 0, 0.5], ["V", "4i", 0.3515, 0, 0.2731], ["O", "4i", 0.2344, 0, 0.4599], ["O", "4i", 0.2515, 0, 0.0755], ["O", "8j", 0.0352, 0.2558, 0.7218]], "relaxed_in": "r²SCAN", "starting_structure": "a calculated one, made by putting other elements into a structure from the Materials Project or the Crystallography Open Database and relaxing it with the learned potential PET-OMat"}, "ground_state": {"method": "r²SCAN", "program": "dft", "energy_above_hull_meV_per_atom": 0, "magnetic_order": "none"}, "notes_on_the_results": {"notes": ["Without the coupling, neither edge is a threefold level that lies clear of the other bands, so no split-off energy is given."]}, "run_times": {"this_property": ["r²SCAN+SOC single point with band energies (14 atoms, 48 k-points, with a search for the band edges over many further k-points): 8 s on 16 vCPUs (AMD EPYC)."]}}